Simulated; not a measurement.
{"formula": "YWO4", "space_group": "C2", "property": "a calculation that gave no result", "of": {"calculation": "the phonons' Boltzmann equation", "settings": {"functional": "r2SCAN+U", "temperature": 300, "grain": 100}}, "method": {"name": "the phonons' Boltzmann equation, for the crystal as relaxed in r²SCAN+U (U = 3 eV on W)", "program": "dft"}, "notes": ["The remaining notes are on the crystal's structure and ground state.", "The gap in r²SCAN+U may be too narrow, but a U on Mo or W can also open a gap in a crystal that is really a metal.", "The magnetic orders were compared without spin–orbit coupling, which is strong on W, and can change which is lowest.", "r²SCAN+U can choose the wrong magnetic order, or give one to a crystal that really has none."], "caution": "Some of these results are doubtful; see the notes after them.", "structure": {"cell": {"a": 6.908, "b": 10.954, "c": 5.079, "beta": 130.28}, "sites": [["Y", "2a", 0, 0, 0], ["Y", "2b", 0, 0.2693, 0.5], ["W", "2a", 0, 0.5343, 0], ["W", "2b", 0, 0.7272, 0.5], ["O", "4c", 0.147, 0.8394, 0.417], ["O", "4c", 0.1556, 0.4195, 0.8922], ["O", "4c", 0.235, 0.6654, 0.9513], ["O", "4c", 0.2421, 0.6066, 0.4748]], "relaxed_in": "r²SCAN+U (U = 3 eV on W)", "starting_structure": "a calculated one from the Alexandria database"}, "ground_state": {"method": "r²SCAN+U", "program": "dft", "energy_above_hull_meV_per_atom": 46, "magnetic_order": "antiferromagnetic"}, "notes_on_the_results": {"notes": ["Those differ slightly, which adds to the error of any difference between the runs, and can by itself fail a check.", "The conductivity isn't settled, since in 13 of the 35 pairs of displaced supercells the electrons settled with other magnetic moments than the crystal's at rest.", "The remaining notes are on the crystal's structure and ground state.", "Another structure of this formula, one built by analogy in space group P2/c, lies 42 meV per atom below the crystal."]}, "run_times": {"this_calculation": ["Drawing of randomly displaced supercells: 4 s on 4 vCPUs (AMD EPYC).", "r²SCAN+U single point, 56 runs (spin-polarised): from 37 s (72 atoms, 2×2×2 k-mesh) to 13 min (120 atoms, 9 k-points) on 16 vCPUs (AMD EPYC), summing to 2.6 h.", "r²SCAN+U single point, 10 runs (spin-polarised): from 5.7 min (72 atoms, 9 k-points) to 73 min (96 atoms, 6 k-points) on 16 vCPUs (AMD EPYC), summing to 2.7 h.", "r²SCAN+U single point, 8 runs (spin-polarised): from 28 min (120 atoms, 6 k-points) to 95 min (120 atoms, 9 k-points) on 32 vCPUs, summing to 6.0 h.", "r²SCAN+U single point, with its SCF unconverged, 8 runs (spin-polarised): from 14 min (96 atoms, 2×2×2 k-mesh) to 31 min (120 atoms, 6 k-points) on 16 vCPUs (AMD EPYC), summing to 2.8 h.", "Together these used 322 vCPU-hours."]}}